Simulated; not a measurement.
{"formula": "Zr4PdPt", "space_group": "Cmmm", "property": "electric field gradients and quadrupole couplings", "method": {"name": "r²SCAN", "program": "our DFT code", "known_error": "These runs use's own PAW data, which differ from the ground state's."}, "notes": ["The gradients are for atoms at rest. Vzz is the tensor's principal value of largest size. A coupling is the size of eQVzz/h, for the isotope's tabulated quadrupole moment Q (Stone, IAEA, INDC(NDS)-0833, 2021). A site's number counts its element's sites in the structure's order.", "Spin–orbit coupling is left out, which can move the gradients at and beside Pt. In our tests it moved some heavy elements' by next to nothing, and Bi's in Bi₂Se₃ by over half.", "We haven't compared a gradient at Pt with measurement, so the known error doesn't cover it."], "caution": "Some of these results are doubtful; see the notes after them.", "structure": {"cell": {"a": 4.736, "b": 10.679, "c": 4.737}, "sites": [["Zr", "4i", 0, 0.3441, 0], ["Zr", "4j", 0, 0.1561, 0.5], ["Pd", "2a", 0, 0, 0], ["Pt", "2c", 0.5, 0, 0.5]], "relaxed_in": "r²SCAN", "starting_structure": "a calculated one from the Open Quantum Materials Database"}, "values": {"sites": {"Zr1": {"Vzz_1e21_V_per_m2": 3.31, "asymmetry": 0.39, "isotope": "91Zr", "quadrupole_coupling_size_MHz": 14.1, "highest_NQR_line_MHz": 4.11}, "Zr2": {"Vzz_1e21_V_per_m2": 4.83, "asymmetry": 0.26, "isotope": "91Zr", "quadrupole_coupling_size_MHz": 20.5, "highest_NQR_line_MHz": 6.08}, "Pd": {"Vzz_1e21_V_per_m2": -8.33, "asymmetry": 0.02, "isotope": "105Pd", "quadrupole_coupling_size_MHz": 133, "highest_NQR_line_MHz": 39.9}, "Pt": {"Vzz_1e21_V_per_m2": -15.8, "asymmetry": 0.05, "Vzz_axis": "along b"}}}, "ground_state": {"method": "r²SCAN", "program": "our DFT code", "energy_above_hull_meV_per_atom": 15, "magnetic_order": "none"}, "notes_on_the_results": {"notes": ["By Löwdin's projections in our DFT code, Pt's d orbitals hold 8.93 electrons, and dxy + dx²−y² − (dxz + dyz)/2 − dz² is +0.06, with z along the axis of Vzz. These counts move charge from anions to cations, so they compare only between sites with like neighbours, and to about 0.03 electron. A positive imbalance makes Vzz more positive, but uneven p orbitals, which aren't counted, often outweigh it.", "The gradient at Pd and Pt is what is left of large parts that cancel. In our repeats of gradients over 0.3 × 10²¹ V/m² that passed our other checks, our DFT code's and VASP's sizes differed by over a quarter at 3 of 36 sites of Pd.", "At Zr1, Zr2 and Pd, a coarser mesh of k-points may change the gradient by up to a quarter, or by 0.04 × 10²¹ V/m² where it is small.", "The remaining notes are on the crystal's structure and ground state.", "Another structure of this formula, one from Alexandria in space group P4/mcc, lies 8 meV per atom below the crystal."]}, "run_times": {"this_property": ["Our DFT code, r²SCAN single point with electric field gradients (6 atoms, 3,456 k-points): 2.3 min on 4 vCPUs (Intel Xeon).", "Our DFT code, r²SCAN single point with electric field gradients on a coarser k-mesh as a check (6 atoms, 1,512 k-points): 1.9 min on 4 vCPUs (Intel Xeon).", "Our DFT code, r²SCAN single point (6 atoms, 864 k-points): 22 s on 4 vCPUs (AMD EPYC).", "Together these used 18 vCPU-minutes."]}}